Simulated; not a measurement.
{"film": "amorphous Ga–Zn oxide (Ga:Zn = 1:1)", "defect": "one F in place of an O", "method": "Plane-wave PAW DFT in our DFT code, at the one k-point (¼, ¼, ¼) and at the film's own fixed lattice. r²SCAN found the structures, with the middle of a smooth cutoff at 330 eV in the searches and then at 540 eV. HSE06, DD-PBE0 and HISS are single points at those structures, at 510 eV. DD-PBE0 has 1/ε∞ = 0.306 of exact exchange, by the film's calculated ε∞, and HISS is a double range-separated hybrid. An even number of electrons was relaxed without spin, and then tested for a lower magnetic state in r²SCAN, but not in the hybrids. \"HSE06, relaxed\" is no single point, but has each structure converged again in HSE06. At each charge DFT relaxed starting structures about the site. Where a first round of those gave a form of the wanted sort, with an even number of electrons, a learned potential proposed more. The lowest form of that sort was taken, which needn't be the lowest in the cell. Where hops were searched, it then settled, step by step, into any lower minimum that it reaches with its charge kept, either over less than 0.2 eV or, if that minimum is no hop away, by a way no higher than its lowest hop. The film wasn't annealed about it. At +1 it's the ion F⁻ at the chosen O's site, or within 2.5 Å of it. At −1, r²SCAN searched for a form that traps two further electrons on metals, of which one lies within 4.2 Å of that site or of the ion. Where there is none, or the level (+1/−1) lies over the conduction edge, it's a shallow donor as far as this search shows, and any such trap is at most metastable. Its starts had the ion at or beside its site, so that form and level are for an ion that has had no time to diffuse away. Parting into a neutral vacancy and a distant ion is often lower, and is estimated apart, where both were calculated. That adds the vacancy's formation energy to that of the added ion that is its cell's lowest in r²SCAN, with no interaction or barrier. Charge 0 wasn't searched, since all three traps of one electron that we tested gave it to the band in a larger cell. A formation energy has the Fermi level at the same method's conduction edge, counts F from ½F₂ and O from ½O₂ at rest, and has Kumagai and Oba's correction for a charge's images. A level (q/q′) is the Fermi level at which those charges' lowest forms tie. Unless they say otherwise, levels are counted from the same method's conduction edge in the perfect cell, with its atoms at rest, so a positive one is in the band. The valence edge is that cell's highest filled level, and a level under it means that the holes would rather be in the band. Two charges' forms may lie at different places, and what is calculated from both then includes the energy of that move. A site that has no such form, as one that traps nothing, has no value. Two sites that lead to one form count once. Each quantity is over the sites that have it in all the methods shown, if there are at least four, and a method that lacks over a fifth of its sites isn't shown. Any groups are by the metals about the defect's anion, or for a level or a filling about the O that was taken out.", "film's_making": "The film is modelled by 8 cubic, periodic and stoichiometric cells of 162 atoms, with no surface and no hydrogen of their own. A learned potential cooled each from a melt, at 10 K/ps from 1,900 to 700 K, at no pressure. r²SCAN relaxed the cells to zero pressure, though a cube keeps a shear stress of about 1 GPa, and aged them: it put a vacancy (neutral, and +2) or a proton at each O, or a hydride beside each metal atom, relaxed, undid that and relaxed again, and kept any form that was over 0.04 eV lower with no O–O or metal–metal bond. A wider search can still find lower ones. A sputtered or ALD film isn't made so, and its structure may differ.", "known_errors": {"levels": "At 30 sites of ten such defects in three compositions, r²SCAN's search was repeated with up to twice the starts and other random shakes. Of their 55 forms, 51 kept their energy within 0.05 eV. The other four differed by 0.3 to 0.5 eV (20 to 35% of r²SCAN's mean gap), two each way, so a search can miss a lower form. The two that fell were among the five traps beside F or Cl, so the level (+1/−1) may well be too high, there by 0.15 eV. In cells four times as large, relaxed again in r²SCAN at the lower cutoff and with no new search, 55 formation energies moved by 0.13 eV, and 39 levels by 0.12 (root mean squares; both about 9% of that gap). Those of charged added O, of two holes and of two trapped electrons moved by up to 0.5. At the same structures, 16 r²SCAN levels differed in VASP by 0.04 eV, and 47 formation energies by 0.08 (root mean squares; 3 and 6% of that gap). From each method's conduction edge, 27 two-electron levels of added O, and of N, F or Cl in an O's place, lay on average 0.60 eV higher in r²SCAN than in the RPA with G₀W₀'s edge, and 0.42 higher in HSE06 (20 and 14% of G₀W₀'s gap). DD-PBE0's and HISS's differed from the RPA's by 2 and 4% of it (root mean squares)."}, "lab_check": {"levels": "No energy or level of this defect in an amorphous film was compared with a measurement, so those and their trends with composition are unchecked. In crystals, the enthalpies of making ZnF₂ and GaF₃ from their metals' oxides and F₂, with O₂ given off, were compared with measured ones, at 298 K and with r²SCAN's harmonic modes. HSE06's were 2.5% off (0.05 eV for each F; a root mean square), within our bar of 0.2 eV, r²SCAN's and DD-PBE0's 3%, and HISS's 6%. In crystalline In₂O₃ and ZnO, r²SCAN's search found no form that traps further electrons. That agrees with measured films of In₂O₃ and (Mg,Zn)O, in which F is a shallow donor, though most of their F gives no carrier. HSE06's gap of amorphous InGaZnO₄ is 21% under measured ones, and DD-PBE0's and HISS's are 8 to 9% over."}, "density_g/cm³": 5.17, "sites": "16 in 8 cells, each an O that was chosen at random, apart from its cell's others", "of_which_had_their_hops_searched,_and_so_could_settle_lower": 16, "mean_gap_eV": {"r²SCAN": 1.71, "HSE06": 2.94, "DD-PBE0": 4.21, "HISS": 3.86, "HSE06, relaxed": 2.97}, "sites_with_a_form_from_r²SCAN's_search,_by_charge": {"+1": 16, "−1": 16}, "sites_with_both_even_charges,_by_the_stablest_at_the_conduction_edge": {"r²SCAN": {"+1": 16}, "HSE06": {"+1": 14, "−1": 2}, "DD-PBE0": {"−1": 15, "+1": 1}, "HISS": {"−1": 11, "+1": 5}, "HSE06, relaxed": {"+1": 13, "−1": 2}}, "the level (+1/−1) from the conduction edge, in eV": {"sites": 15, "mean": {"r²SCAN": 0.45, "HSE06": 0.21, "DD-PBE0": -0.29, "HISS": -0.08, "HSE06, relaxed": 0.19}, "standard_deviation": {"r²SCAN": 0.2, "HSE06": 0.22, "DD-PBE0": 0.23, "HISS": 0.25, "HSE06, relaxed": 0.22}, "least": {"r²SCAN": 0.1, "HSE06": -0.15, "DD-PBE0": -0.64, "HISS": -0.52, "HSE06, relaxed": -0.17}, "most": {"r²SCAN": 0.91, "HSE06": 0.7, "DD-PBE0": 0.24, "HISS": 0.49, "HSE06, relaxed": 0.68}, "HSE06's_mean_by_the_metals": {"Ga2Zn": "0.16 at 6 sites", "GaZn3": "0.31 at 3 sites"}, "note": "At 3 of the 15 the trap is shallow in r²SCAN, and a larger cell may not hold it."}, "the formation energy at charge +1, in eV": {"sites": 16, "mean": {"r²SCAN": -0.35, "HSE06": -0.05, "DD-PBE0": 0.44, "HISS": 0.31, "HSE06, relaxed": -0.04}, "standard_deviation": {"r²SCAN": 0.31, "HSE06": 0.33, "DD-PBE0": 0.34, "HISS": 0.36, "HSE06, relaxed": 0.33}, "least": {"r²SCAN": -0.86, "HSE06": -0.58, "DD-PBE0": -0.1, "HISS": -0.28, "HSE06, relaxed": -0.57}, "most": {"r²SCAN": 0.27, "HSE06": 0.54, "DD-PBE0": 1.06, "HISS": 0.93, "HSE06, relaxed": 0.56}, "HSE06's_mean_by_the_metals": {"Ga2": "0.13 at 4 sites", "GaZn": "0.11 at 5 sites", "GaZn2": "-0.40 at 4 sites"}}, "the formation energy at charge −1, in eV": {"sites": 15, "mean": {"r²SCAN": 0.57, "HSE06": 0.37, "DD-PBE0": -0.11, "HISS": 0.16, "HSE06, relaxed": 0.35}, "standard_deviation": {"r²SCAN": 0.34, "HSE06": 0.36, "DD-PBE0": 0.38, "HISS": 0.42, "HSE06, relaxed": 0.36}, "least": {"r²SCAN": -0.1, "HSE06": -0.42, "DD-PBE0": -0.99, "HISS": -0.85, "HSE06, relaxed": -0.44}, "most": {"r²SCAN": 0.97, "HSE06": 0.82, "DD-PBE0": 0.37, "HISS": 0.71, "HSE06, relaxed": 0.8}, "HSE06's_mean_by_the_metals": {"GaZn": "0.51 at 5 sites", "GaZn2": "0.11 at 3 sites"}, "note": "At 3 of the 15 the trap is shallow in r²SCAN, and a larger cell may not hold it."}, "the Fermi level at which the ion at charge +1 would take two electrons and part into a neutral vacancy and a distant ion, from the conduction edge, in eV": {"sites": 16, "mean": {"r²SCAN": 0.3, "HSE06": 0.05, "DD-PBE0": -0.46, "HISS": -0.27, "HSE06, relaxed": 0.03}, "standard_deviation": {"r²SCAN": 0.26, "HSE06": 0.26, "DD-PBE0": 0.27, "HISS": 0.29, "HSE06, relaxed": 0.26}, "least": {"r²SCAN": -0.06, "HSE06": -0.31, "DD-PBE0": -0.83, "HISS": -0.69, "HSE06, relaxed": -0.33}, "most": {"r²SCAN": 0.86, "HSE06": 0.63, "DD-PBE0": 0.15, "HISS": 0.39, "HSE06, relaxed": 0.61}, "HSE06's_mean_by_the_metals": {"Ga2Zn": "0.05 at 7 sites", "GaZn3": "0.17 at 3 sites"}}, "the energy of filling the same site's vacancy from ½F₂, from charge 0 to +1, with electrons at the conduction edge, in eV": {"sites": 16, "mean": {"r²SCAN": -4.29, "HSE06": -3.85, "DD-PBE0": -3.47, "HISS": -3.91, "HSE06, relaxed": -3.82}, "standard_deviation": {"r²SCAN": 0.38, "HSE06": 0.39, "DD-PBE0": 0.4, "HISS": 0.43, "HSE06, relaxed": 0.39}, "least": {"r²SCAN": -5.14, "HSE06": -4.71, "DD-PBE0": -4.37, "HISS": -4.9, "HSE06, relaxed": -4.68}, "most": {"r²SCAN": -3.7, "HSE06": -3.27, "DD-PBE0": -2.87, "HISS": -3.26, "HSE06, relaxed": -3.25}, "HSE06's_mean_by_the_metals": {"Ga2Zn": "-3.77 at 7 sites", "GaZn3": "-4.09 at 3 sites"}}, "the energy of filling the same site's vacancy from ½F₂, from charge +2 to +1, with electrons at the conduction edge, in eV": {"sites": 16, "mean": {"r²SCAN": -4.97, "HSE06": -5.08, "DD-PBE0": -5.7, "HISS": -5.77, "HSE06, relaxed": -5.08}, "standard_deviation": {"r²SCAN": 0.56, "HSE06": 0.6, "DD-PBE0": 0.62, "HISS": 0.7, "HSE06, relaxed": 0.6}, "least": {"r²SCAN": -5.86, "HSE06": -5.96, "DD-PBE0": -6.59, "HISS": -6.78, "HSE06, relaxed": -5.97}, "most": {"r²SCAN": -3.38, "HSE06": -3.36, "DD-PBE0": -3.96, "HISS": -3.8, "HSE06, relaxed": -3.36}, "HSE06's_mean_by_the_metals": {"Ga2Zn": "-5.05 at 7 sites", "GaZn3": "-4.92 at 3 sites"}}}